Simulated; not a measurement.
{"formula": "C10H6N12O8", "space_group": "P2_1/c", "property": "orbital make-up of the electronic states", "method": {"name": "r²SCAN+rVV10, with Löwdin's projections of the states", "program": "our DFT code", "known_error": "In our tests on 61 crystals, our DFT code and VASP agreed within 0.05 eV on a centre and 1 point on a share nine times in ten, but another choice of orbitals often changes a share by 10 to 60% of itself, and typically moves a centre by 0.1 eV, or by 0.3 for an early metal's d and 0.7 for a metal's p."}, "notes": ["Our DFT code projects the states on free atoms' orbitals, made orthogonal by Löwdin's method, and our own script averages over energy, so counts and shares are approximate.", "A shell's centre is the mean energy of the middle 80% of its filled states, over all its element's atoms, and its marks are the means around their 10% and 90% points. Its count includes its share of the bonds, so a formally empty shell has one too.", "Energies are from the valence-band top, and states are counted down to −12 eV. A shell may have gaps between its marks, so its centre is a mean and needn't be a level. Weight in a distant band can pull a mark far out, and the centre too.", "The shares of the highest filled and the lowest empty state are means over any states that are degenerate with them. Those within 0.3 eV can differ, since a flatter band nearby can outweigh that state.", "The rest of the states lies in shells that aren't named, such as most elements' outer s, or in no orbital, as between the atoms.", "The remaining notes are on the crystal's structure and ground state.", "In a crystal of molecules, the gap in r²SCAN+rVV10 was typically 35 to 45% narrower than by G₀W₀ in our tests."], "caution": "Some of these results are doubtful; see the notes after them.", "values": {"filled_shells": {"C 2p": {"electrons_per_atom": 2.5, "centre_eV": -5.42, "lower_mark_eV": -10.4, "upper_mark_eV": -1.3}, "H 1s": {"electrons_per_atom": 0.7, "centre_eV": -5.35, "lower_mark_eV": -9.6, "upper_mark_eV": -2.3}, "O 2p": {"electrons_per_atom": 4.1, "centre_eV": -3.87, "lower_mark_eV": -8.5, "upper_mark_eV": -0.6}, "N 2p": {"electrons_per_atom": 3.0, "centre_eV": -3.84, "lower_mark_eV": -9.2, "upper_mark_eV": -0.7}}, "shares_within_0.3_eV_of_the_valence_band_top_percent": {"N 2p": 53, "O 2p": 23, "C 2p": 17, "H 1s": 4, "the rest": 3}, "shares_within_0.3_eV_of_the_conduction_band_bottom_percent": {"N 2p": 59, "O 2p": 21, "C 2p": 17, "the rest": 3}, "shares_of_the_highest_filled_state_percent": {"N 2p": 51, "O 2p": 26, "C 2p": 17, "H 1s": 3, "the rest": 3}, "shares_of_the_lowest_empty_state_percent": {"N 2p": 59, "O 2p": 20, "C 2p": 18, "the rest": 3}}, "structure": {"cell": {"a": 9.301, "b": 8.445, "c": 12.179, "beta": 128.61}, "sites": [["C", "4e", 0.0443, 0.0404, 0.4716], ["C", "4e", 0.2011, 0.6504, 0.9224], ["C", "4e", 0.3076, 0.5332, 0.7859], ["C", "4e", 0.3211, 0.6341, 0.8878], ["C", "4e", 0.3751, 0.083, 0.1742], ["H", "4e", 0.0288, 0.6484, 0.0853], ["H", "4e", 0.1878, 0.0693, 0.5566], ["H", "4e", 0.4317, 0.1312, 0.126], ["O", "4e", 0.0976, 0.1701, 0.8336], ["O", "4e", 0.2064, 0.1312, 0.1221], ["O", "4e", 0.2398, 0.504, 0.2995], ["O", "4e", 0.433, 0.701, 0.5555], ["N", "4e", 0.0462, 0.5639, 0.8772], ["N", "4e", 0.1078, 0.0777, 0.7617], ["N", "4e", 0.1612, 0.053, 0.1972], ["N", "4e", 0.2715, 0.7524, 0.0246], ["N", "4e", 0.446, 0.5178, 0.776], ["N", "4e", 0.4625, 0.727, 0.9708]], "relaxed_in": "r²SCAN+rVV10", "starting_structure": "a measured one from the Crystallography Open Database"}, "ground_state": {"method": "r²SCAN+rVV10", "program": "our DFT code", "energy_above_hull_meV_per_atom": 649, "magnetic_order": "none"}, "notes_on_the_results": {"notes": ["What a shell has below the lowest energy that is counted, as in the 2s bands of N, O and F, is left out, so its count can be short. That limit may run through a band here, so the marks and centres of C 2p may depend on it.", "The remaining notes are on the crystal's structure and ground state.", "Its volume ends 7% smaller than in the measured structure from which it began. The calculation leaves out thermal and zero-point expansion."]}, "run_times": {"this_property": ["Our DFT code, r²SCAN+rVV10 single point with density of states (72 atoms, 3×3×3 k-mesh, 252-point k-mesh for the density of states): 2.6 min on 16 vCPUs (Intel Xeon)."]}}